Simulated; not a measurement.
{"fragment": "CH", "formula": "CH", "face": "θ-CuAl₂(101)", "about": "Part of a network of reactions for the thermal atomic layer deposition of CuAl2 on itself. The slab was cut from the crystal at rev-vdW-DF2's lattice (a = 6.044, c = 4.870 Å), and is 6.3 Å thick, with its lowest 42% of atoms held and Al and Cu outermost. In rev-vdW-DF2 its surface energy is 20% above that of the lowest face that was tried, (001), at chemical potentials midway between those of the film's equilibria with its two neighbouring solids. In rev-vdW-DF2's tests of this slab with Cl, CO and an adatom, a finer k-mesh than the energies' moved an energy of adsorption by up to 0.03 eV (2.5%), a wider cell (where the site was the same) by 0.01 eV (1.1%), and more held layers by 0.11 eV (10.4%), where the percentages are of those energies' mean size. By rev-vdW-DF2's static energies this ending would take up more Al even at the film's Al-poor limit, so a lone fragment here binds to a face that would probably be partly covered. The film is taken to be this form of the crystal, though it may grow in another, or be amorphous.", "method": "Plane-wave PAW DFT. rev-vdW-DF2 made the structures and vibrations, from starts that learned potentials proposed, and r²SCAN+rVV10, optB88-vdW and RPBE are single points on those structures. optB88-vdW is close kin to rev-vdW-DF2, so their agreement shows little, and RPBE has no dispersion, so it binds large fragments too weakly. A star marks what is adsorbed. Each fragment is alone in its cell on a clean face, where a film that grows is crowded and rough. Energies are electronic, with no zero-point energy unless they say so. The slab is Al48Cu24, with its lowest 30 atoms held, in a cell of 1.41 nm² by 22.5 Å, with a dipole correction. Its k-mesh is 2×2 shifted for structures and 3×3 shifted for energies, which are extrapolated from a Gaussian smearing of 0.2 eV. Each energy had a search for lower electronic states. rev-vdW-DF2's also tested for a magnet, and the other methods have spin only where it found one. Free molecules and solids were relaxed in rev-vdW-DF2 too, in cells and meshes of their own, and each method has one cutoff for them and the slab. Atoms count as bonded within 1.22 times the sum of their covalent radii plus 0.1 Å, and hollows of different stacking aren't told apart. Wavenumbers are with the slab held still, so by the reduced mass the stretch of a bond to one of its atoms is too low, by up to about half where that atom is much the lighter.", "search": "The learned potential PET-MAD relaxed 32 starts, which were made by docking it at random sites. It then tried 16 changes to the lowest. Another learned potential relaxed 48 more starts. DFT relaxed 5 of the proposed structures.", "known_errors": ["Against 9 binding energies of H, O and small molecules on Ru, Rh and Ir, derived from measurements, the mean absolute error was 0.33 eV (29% of the mean size) in rev-vdW-DF2, 0.49 (43%) in r²SCAN+rVV10, 0.33 (29%) in optB88-vdW and 0.29 (25%) in RPBE. In rev-vdW-DF2, all of them were too strong. RPBE's error is mostly that of NH₃ and two alkanes, which it binds too weakly or not at all. In rev-vdW-DF2, 7 differences between them of over 0.2 eV (0.61 on average) were 25% off, and 100% had the right sign. So rev-vdW-DF2 missed our pass mark (0.2 eV and 25%, with differences under 50% off and 85% right in sign). Trends between faces are barely tested. No measured case had a halogen, a precursor or a large ligand, or was on Mo or a compound.", "A random 75 early fragments were searched again, about three times as hard and from another seed. In rev-vdW-DF2 that found a state over 0.1 eV lower (3% of a mean formation energy) in 6 of them, by at most 0.8 eV. The larger ones among them had had about 50 to 65 starts on PET-MAD, where later ones have 112."], "formation_energy_eV": {"reaction": "CH4(g) → CH* + 1.5 H2(g)", "rev-vdW-DF2": 1.64, "r²SCAN+rVV10": 1.73, "optB88-vdW": 1.58, "RPBE": 2.06, "range": "0.48 eV, 27% of their mean size (0.15 eV without RPBE)", "signs": "agree"}, "in_rev-vdW-DF2": {"bonded": "C to 3 Al and 1 Cu", "bonds_to_the_slab_Å": {"C1–Al(s)": [1.96, 2.02, 2.09], "C1–Cu(s)": [2.28]}, "own_bonds_Å": {"C1–H2": 1.11}, "bader_charge_e": -1.97, "bader_charges_e": {"C1": -2.0, "H2": 0.03}, "work_function_eV": {"clean": 4.6, "with_it": 4.53}, "d_band_centre_of_the_bonded_atoms_when_clean_eV": -3.3, "largest_move_of_a_slab_atom_Å": 0.5, "wavenumbers_cm-1": "339 375 607 732 805 2896", "poses_and_their_eV_above_it_on_the_structures_mesh": [["C to 3 Al and 1 Cu", 0.0], ["C to 3 Al and 1 Cu", 0.1], ["C to 2 Al and 1 Cu", 0.2], ["C to 2 Al and 1 Cu", 0.28], ["C to 2 Al and 1 Cu", 0.4]], "structure_Å": "C1 0.00 0.00 0.06; H2 0.43 0.13 1.07; Al(s) 1.40 -0.14 -1.49; Al(s) -0.58 1.80 -0.46; Cu(s) -2.25 -0.13 -0.31; Al(s) -0.55 -1.94 -0.08"}, "run_times": ["a search for a fragment's poses with the learned potential PET-MAD (74 atoms): 148 s on 16 vCPUs (Intel Xeon).", "relaxations with a learned potential, and not DFT (74 atoms): 7 s on one shared H100.", "rev-vdW-DF2 relaxation of a slab, 6 runs (72 to 74 atoms): 52 to 112 s each on 16 vCPUs (AMD EPYC, Intel Xeon).", "rev-vdW-DF2 single point on a slab, with a search for lower electronic states, 3 runs (72 to 74 atoms): 18 to 283 s each on 16 vCPUs (AMD EPYC, Intel Xeon).", "r²SCAN+rVV10 single point on a slab, with a search for lower electronic states, 2 runs (72 to 74 atoms): 152 to 265 s each on 16 vCPUs (Intel Xeon).", "optB88-vdW single point on a slab, with a search for lower electronic states, 2 runs (72 to 74 atoms): 28 to 61 s each on 16 vCPUs (AMD EPYC, Intel Xeon).", "RPBE single point on a slab, with a search for lower electronic states, 2 runs (72 to 74 atoms): 21 to 35 s each on 16 vCPUs (AMD EPYC).", "rev-vdW-DF2 force constants of an adsorbate by finite differences in the DFT code (74 atoms): 215 s on 16 vCPUs (AMD EPYC)."]}